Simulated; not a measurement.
{"formula": "Cd4SeS3", "space_group": "R3m", "property": "doping limits", "method": {"name": "r²SCAN+rVV10 supercells of the charged native defects, at one k-point, corrected for their size, and set against HSE06's band edges", "program": "VASP 6.6.1, with our DFT code for the band edges and the permittivity, and pydefect 0.10.1 for the correction", "known_error": "Where two crystals' limits differed by 0.75 eV or more, the one with the lower value had reached the higher measured carrier density in 26 of 26 p-type pairs, mostly against three oxides, and 36 of 47 n-type ones, and in wide gaps the limits can be too hopeful by 0.7 eV or more."}, "notes": ["A limit is the Fermi level at which the first of these native defects costs nothing, and says nothing of whether a dopant dissolves or is shallow.", "The remaining notes are on the crystal's structure and ground state.", "The gap in r²SCAN+rVV10 is typically 20 to 30% too narrow, by our tests."], "caution": "Some of these results are doubtful; see the notes after them.", "structure": {"cell": {"a": 4.179, "c": 40.993}, "sites": [["Cd", "3a", 0, 0, 0], ["Cd", "3a", 0, 0, 0.2447], ["Cd", "3a", 0, 0, 0.4964], ["Cd", "3a", 0, 0, 0.7481], ["Se", "3a", 0, 0, 0.3091], ["S", "3a", 0, 0, 0.0617], ["S", "3a", 0, 0, 0.5582], ["S", "3a", 0, 0, 0.8099]], "relaxed_in": "r²SCAN+rVV10", "starting_structure": "a calculated one from the Alexandria database"}, "values": {"host_band_gap_eV": 1.71, "p_type_limit_above_valence_band_eV": -0.21, "n_type_limit_below_conduction_band_eV": -0.77, "growth_for_these_limits": "the best for each doping"}, "ground_state": {"method": "r²SCAN+rVV10", "program": "our DFT code", "energy_above_hull_meV_per_atom": 7, "magnetic_order": "none"}, "notes_on_the_results": {"notes": ["The limits are from vacancies of Cd, Se and S; interstitial Cd, Se and S; the antisites S on Cd, Se on Cd, Cd on S and Cd on Se. Of the sites of Cd, only three were calculated. Net charges are in brackets, with any spin. With its electrons paired, each is taken at its usual charges, or, if it has none, at growing charges of both signs, up to one that is too great for it, and beyond 4 only as far as its ions' full charges lead. Unpaired electrons are tried where one of those states has a level for them. A listed state needn't be the defect's stable one anywhere in the gap, and at a high charge may include carriers that the host traps beside it. The supercell has 56 atoms, and its images lie 11.1 Å apart. There, at one mean-value k-point, away from Γ, VASP relaxed 79 defect structures with PBEsol, and then, with r²SCAN+rVV10, each defect's best at each charge that it held. A relaxation stops, often at its first step in the second functional, once it is predicted to gain under 4 meV more in the first or 8 meV in the second, and that gain is counted. One that runs out of steps may have up to 50 meV left. The size correction (after Kumagai and Oba) uses a static permittivity of 9.2.", "Aligned by the mean electrostatic potential, HSE06's valence-band top lies 0.31 eV below r²SCAN+rVV10's, and its conduction-band bottom 0.26 eV above r²SCAN+rVV10's, whose gap is 1.15 eV with the supercell's settings. The chemical potentials are bounded by the crystal's competing phases, calculated in our DFT code with r²SCAN+rVV10 at 0 K. Any lower form of its own formula is ignored. These energies put the crystal 7 meV per atom above its competing phases of other formulas, which is within the functional's error, so it is taken as level with them, which narrows the chemical potentials' range or fixes them.", "p-type limit: −0.21 eV, counted from the valence-band top into the gap, and so inside the band. Only with the Fermi level there would interstitial Cd (2+) cost nothing. By HSE06's edges that is too near the edge to tell whether p-type doping is hindered. This is with chemical potentials, counted from the elements at 0 K, of −1.45 eV for Cd, 0.00 eV for Se and −0.12 eV for S, in equilibrium with elemental Se, solid CdS from the Materials Project and solid CdSe from the Materials Project.", "In that growth, with the Fermi level at the valence-band top, the formation energies, in the order in which the donors would pin it, are 0.42 eV for interstitial Cd (2+), 0.78 eV for Se on Cd (2+), 1.05 eV for the Se vacancy (2+), 1.12 eV for the S vacancy (2+), 2.88 eV for Cd on S (4+), 1.51 eV for S on Cd (2+), 3.15 eV for Cd on Se (4+), 2.75 eV for Cd on S (3+, spin 1/2), 2.88 eV for Cd on Se (3+, spin 1/2), 1.03 eV for Se on Cd (+, spin 1/2), 2.61 eV for Cd on Se (2+), 2.63 eV for Cd on S (2+), 1.55 eV for S on Cd (+, spin 1/2), 3.78 eV for Cd on Se (+, spin 1/2) and 4.03 eV for Cd on S (+, spin 1/2). Where a defect costs more at a greater charge, by these energies it never takes that charge with the Fermi level in the gap. Interstitial Cd (2+) has 1 S at 2.55 Å and 3 Se at 2.64 Å.", "n-type limit: −0.77 eV, counted from the conduction-band bottom into the gap, and so inside the band. Only with the Fermi level there would the Cd vacancy (2−) cost nothing. This is with chemical potentials, counted from the elements at 0 K, of 0.00 eV for Cd, −1.45 eV for Se and −1.57 eV for S, in equilibrium with elemental Cd, solid CdS from the Materials Project and solid CdSe from the Materials Project.", "In that growth, with the Fermi level at the conduction-band bottom, the formation energies, in the order in which the acceptors would pin it, are 1.54 eV for the Cd vacancy (2−), 1.82 eV for the Se vacancy (2−), 2.08 eV for the S vacancy (2−), 1.33 eV for the Se vacancy (−, spin 1/2), 3.16 eV for Cd on Se (2−), 1.63 eV for the S vacancy (−, spin 1/2), 3.59 eV for Cd on S (2−), 4.14 eV for interstitial S (2−), 4.83 eV for interstitial Se (2−), 2.50 eV for Cd on Se (−, spin 1/2), 2.56 eV for the Cd vacancy (−, spin 1/2), 2.96 eV for Cd on S (−, spin 1/2), 4.10 eV for interstitial Se (−, spin 1/2) and 4.14 eV for interstitial S (−, spin 1/2). Where a defect costs more at a greater charge, by these energies it never takes that charge with the Fermi level in the gap. Around the Cd vacancy (2−), its nearest S (at first 2.53 Å away) moves about 0.15 Å inwards, and its 3 nearest Se (at first 2.61 Å away) move about 0.35 Å inwards.", "S on Cd (4+), S on Cd (3+), Se on Cd (4+) and Se on Cd (3+) are left out, since each doesn't hold that charge here, and takes electrons from the valence band or from distant atoms. Cd on S (4−), Cd on S (3−), Cd on Se (4−) and Cd on Se (3−) are left out, since each doesn't hold that charge here, and gives electrons to the conduction band or to distant atoms. Whether a defect holds a charge was tested only in PBEsol or r²SCAN, so a state that is left out might be held with the Fermi level between r²SCAN's band edge and HSE06's. Both limits lie beyond r²SCAN's own band edges, so such a state could pin the Fermi level sooner. A hole or an electron in a wide orbital that is made of a band's own states is taken to move with that band's edge from r²SCAN to HSE06. The formation energies above include that change, which is 0.31 eV for the Cd vacancy (−, spin 1/2). Far inside a band, a charge state that wasn't calculated can form first. So may one that the defect doesn't hold at the band's edge. Such a limit can therefore be too hopeful, by up to about 1 eV.", "The remaining notes are on the crystal's structure and ground state.", "Another structure of this formula, one from Alexandria in space group Pmn2_1, lies 5 meV per atom below the crystal."]}, "run_times": {"this_property": ["Our DFT code, r²SCAN single point, 2 runs (8 atoms): 6 s (64 k-points) and 13 s (196 k-points) on 4 vCPUs (AMD EPYC).", "Our DFT code, r²SCAN single point with band energies, 3 runs (8 atoms): from 8 s (64 k-points, bands at 7 k-points) to 15 s (64 k-points, bands at 41 k-points) on 4 vCPUs (AMD EPYC), summing to 33 s.", "Our DFT code, HSE06 single point (8 atoms, 100 k-points): 40 s on 16 vCPUs (AMD EPYC).", "Our DFT code, r²SCAN DFPT Γ-point phonons, permittivity and Born charges with their ground state (8 atoms, 128 k-points, 432-point k-mesh for the density and further k-points of its own for the field's response): 83 s on 16 vCPUs (AMD EPYC).", "pydefect, finite-size charge corrections, 108 runs: 1 to 3 s each on 4 vCPUs, summing to 3.9 min.", "Its runs, timed or not, include those on the perfect crystal, and any on an element, but not those behind its hull of competing phases."]}}